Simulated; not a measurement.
{"formula": "Rb2Ag(SCN)3", "space_group": "P2_1/c", "property": "Bader charges", "method": {"name": "r²SCAN, with Bader's analysis of the density", "program": "our DFT code", "known_error": "In our tests on over 100 crystals, our DFT code's and VASP's mean charges of an element differed by 0.01 e in the median, and by about 0.3 e at most, in perchlorates, where our DFT code's match a calculation with all the electrons."}, "notes": ["A Bader charge is not an oxidation state: in a salt it's usually smaller, and in an alloy it also counts how the atoms share the space.", "Our own script averages the atoms' charges, and gives any maximum of the density on a bond between two like atoms of a non-metal or metalloid to those atoms.", "The remaining notes are on the crystal's structure and ground state.", "r²SCAN puts Cu's and Ag's filled d levels too high, so such a compound's gap is typically 0.6 to 1.1 eV too narrow, and can close."], "values": {"mean_charges_e": {"Rb": 0.89, "Ag": 0.44, "C": 0.53, "N": -1.41, "S": 0.14}, "mean_basin_volumes_Å3": {"Rb": 28.9, "Ag": 23.4, "C": 11.7, "N": 22.6, "S": 30.2}}, "structure": {"cell": {"a": 9.31, "b": 16, "c": 7.802, "beta": 107.76}, "sites": [["Rb", "4e", 0.1406, 0.0079, 0.3223], ["Rb", "4e", 0.3047, 0.1568, 0.956], ["Ag", "4e", 0.2607, 0.7422, 0.2719], ["C", "4e", 0.0135, 0.1883, 0.5721], ["C", "4e", 0.2479, 0.5486, 0.3785], ["C", "4e", 0.4397, 0.1515, 0.4925], ["N", "4e", 0.0702, 0.122, 0.5933], ["N", "4e", 0.1781, 0.5166, 0.463], ["N", "4e", 0.3498, 0.1622, 0.3512], ["S", "4e", 0.063, 0.7179, 0.4551], ["S", "4e", 0.3466, 0.5909, 0.259], ["S", "4e", 0.4379, 0.6354, 0.8082]], "relaxed_in": "r²SCAN", "starting_structure": "a calculated one from the Materials Project"}, "ground_state": {"method": "r²SCAN", "program": "our DFT code", "energy_above_hull_meV_per_atom": 121, "magnetic_order": "none"}, "run_times": {"this_property": ["Our DFT code, r²SCAN single point with Bader charges (48 atoms, 40 k-points): 35 s on 16 vCPUs (AMD EPYC)."]}}